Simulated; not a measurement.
{"fragment": "CC(O)CHCO", "formula": "C4HO2", "face": "Mo(111)", "about": "Part of a network of reactions for the thermal atomic layer deposition of Mo on itself. The slab was cut from the crystal at rev-vdW-DF2's lattice (a = 3.149 Å), and is 9.7 Å thick, with its lowest 50% of atoms held. In rev-vdW-DF2 its surface energy is 8% above that of the lowest face that was tried, (110). In rev-vdW-DF2's tests of this slab with Cl, CO and an adatom, a finer k-mesh than the energies' moved an energy of adsorption by up to 0.03 eV (1.5%), a wider cell (where the site was the same) by 0.010 eV (0.6%), and more held layers by 0.06 eV (3.7%), where the percentages are of those energies' mean size.", "method": "Plane-wave PAW DFT. rev-vdW-DF2 made the structures and vibrations, from starts that learned potentials proposed, and r²SCAN+rVV10, optB88-vdW and RPBE are single points on those structures. optB88-vdW is close kin to rev-vdW-DF2, so their agreement shows little, and RPBE has no dispersion, so it binds large fragments too weakly. A star marks what is adsorbed. Each fragment is alone in its cell on a clean face, where a film that grows is crowded and rough. Energies are electronic, with no zero-point energy unless they say so. The slab is Mo84, with its lowest 42 atoms held, in a cell of 1.20 nm² by 25 Å, with a dipole correction. Its k-mesh is 2×2 shifted for structures and 3×3 shifted for energies, which are extrapolated from a Gaussian smearing of 0.2 eV. Each energy had a search for lower electronic states. rev-vdW-DF2's also tested for a magnet, and the other methods have spin only where it found one. Free molecules and solids were relaxed in rev-vdW-DF2 too, in cells and meshes of their own, and each method has one cutoff for them and the slab. Atoms count as bonded within 1.22 times the sum of their covalent radii plus 0.1 Å, and hollows of different stacking aren't told apart. Wavenumbers are with the slab held still, so by the reduced mass the stretch of a bond to one of its atoms is too low, by up to about half where that atom is much the lighter.", "search": "The learned potential PET-MAD relaxed 112 starts, which were made by docking it at random sites. It then tried 96 changes to the lowest. Another learned potential relaxed 144 more starts. DFT relaxed 5 of the proposed structures.", "known_errors": ["Against 9 binding energies of H, O and small molecules on Ru, Rh and Ir, derived from measurements, the mean absolute error was 0.33 eV (29% of the mean size) in rev-vdW-DF2, 0.49 (43%) in r²SCAN+rVV10, 0.33 (29%) in optB88-vdW and 0.29 (25%) in RPBE. In rev-vdW-DF2, all of them were too strong. RPBE's error is mostly that of NH₃ and two alkanes, which it binds too weakly or not at all. In rev-vdW-DF2, 7 differences between them of over 0.2 eV (0.61 on average) were 25% off, and 100% had the right sign. So rev-vdW-DF2 missed our pass mark (0.2 eV and 25%, with differences under 50% off and 85% right in sign). Trends between faces are barely tested. No measured case had a halogen, a precursor or a large ligand, or was on Mo or a compound.", "A random 75 early fragments were searched again, about three times as hard and from another seed. In rev-vdW-DF2 that found a state over 0.1 eV lower (3% of a mean formation energy) in 6 of them, by at most 0.8 eV. The larger ones among them had had about 50 to 65 starts on PET-MAD, where later ones have 112."], "first_starts_that_became_something_else_on_PET-MAD": {"CCHC(C)O* + O*": 1, "CCCHC(O)O*": 1, "CHC(C)O* + CO*": 1, "CHCO* + CCO*": 1, "others": 1}, "formation_energy_eV": {"reaction": "4 CH4(g) + 2 H2O(g) → CC(O)CHCO* + 9.5 H2(g)", "rev-vdW-DF2": 3.07, "r²SCAN+rVV10": 3.57, "optB88-vdW": 3.07, "RPBE": 5.05, "range": "1.98 eV, 54% of their mean size (0.50 eV without RPBE)", "signs": "agree"}, "in_rev-vdW-DF2": {"bonded": "C to 4 Mo; C to 2 Mo (×2); O to 2 Mo; C to 1 Mo; O to 1 Mo", "bonds_to_the_slab_Å": {"C1–Mo(s)": [2.13, 2.18, 2.19, 2.34], "C2–Mo(s)": [2.53, 2.65], "O3–Mo(s)": [2.2, 2.2], "C4–Mo(s)": [2.3], "C6–Mo(s)": [2.12, 2.49], "O7–Mo(s)": [2.14]}, "own_bonds_Å": {"C1–C2": 1.44, "C2–O3": 1.39, "C2–C4": 1.47, "C4–H5": 1.1, "C4–C6": 1.43, "C6–O7": 1.33}, "bader_charge_e": -2.56, "bader_charges_e": {"C1": -0.91, "C2": 0.39, "O3": -1.08, "C4": -0.19, "H5": 0.07, "C6": 0.27, "O7": -1.1}, "work_function_eV": {"clean": 4.27, "with_it": 4.43}, "d_band_centre_of_the_bonded_atoms_when_clean_eV": -0.16, "largest_move_of_a_slab_atom_Å": 0.22, "wavenumbers_cm-1": "147 186 251 291 303 328 363 413 417 474 512 564 621 747 879 1016 1057 1168 1227 1300 3015", "poses_and_their_eV_above_it_on_the_structures_mesh": [["C to 4 Mo; C to 2 Mo (×2); O to 2 Mo; C to 1 Mo; O to 1 Mo", 0.0], ["C to 4 Mo; C to 2 Mo (×2); O to 2 Mo (×2); C to 1 Mo", 0.05], ["C to 4 Mo; C to 2 Mo (×3); O to 2 Mo; O to 1 Mo", 0.11], ["C to 4 Mo; C to 1 Mo (×2); O to 2 Mo (×2); C to 2 Mo", 0.12], ["C to 4 Mo; C to 2 Mo (×3); O to 2 Mo; O to 1 Mo", 0.47]], "structure_Å": "C1 0.00 0.00 0.47; C2 1.28 0.14 1.13; O3 1.66 1.46 1.33; C4 1.99 -0.94 1.83; H5 2.41 -0.75 2.82; C6 1.92 -2.25 1.24; O7 2.33 -3.39 1.77; Mo(s) 0.94 -0.08 -1.49; Mo(s) -1.74 0.44 -0.67; Mo(s) 0.05 2.31 0.08; Mo(s) -0.72 -2.01 0.04; Mo(s) 3.43 -0.66 0.06; Mo(s) 2.65 1.91 -0.59; Mo(s) 1.75 -2.57 -0.85; Mo(s) 2.56 -4.79 0.17"}, "run_times": ["a search for a fragment's poses with the learned potential PET-MAD (91 atoms): 707 s on 16 vCPUs (Intel Xeon).", "relaxations with a learned potential, and not DFT (91 atoms): 33 s on one shared H100.", "rev-vdW-DF2 relaxation of a slab, 6 runs (84 to 91 atoms): 71 to 378 s each on 16 vCPUs (AMD EPYC, Intel Xeon).", "rev-vdW-DF2 single point on a slab, with a search for lower electronic states, 4 runs (84 to 91 atoms): 55 to 1,593 s each on 16 vCPUs (AMD EPYC, Intel Xeon).", "r²SCAN+rVV10 single point on a slab, with a search for lower electronic states, 2 runs (84 to 91 atoms): 183 to 478 s each on 16 vCPUs (AMD EPYC, Intel Xeon).", "optB88-vdW single point on a slab, with a search for lower electronic states, 2 runs (84 to 91 atoms): 81 to 113 s each on 16 vCPUs (Intel Xeon).", "RPBE single point on a slab, with a search for lower electronic states, 2 runs (84 to 91 atoms): 124 to 168 s each on 16 vCPUs (Intel Xeon).", "rev-vdW-DF2 force constants of an adsorbate by finite differences in the DFT code, 2 runs (91 atoms): 488 to 515 s each on 16 vCPUs (AMD EPYC)."]}